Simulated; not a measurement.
{"formula": "BaCaGeO4", "space_group": "P2_1/m", "property": "band gap", "method": {"name": "HSE06, without phonons or spin–orbit coupling, but for the values that name the coupling", "program": "dft"}, "values": {"band_gap_eV": 5.47, "gap_type": "direct", "valence_top_at": "Γ", "conduction_bottom_at": "Γ", "least_direct_gap_eV": 5.47, "band_gap_with_spin_orbit_eV": 5.47}, "structure": {"cell": {"a": 5.714, "b": 5.837, "c": 7.109, "beta": 108.07}, "sites": [["Ba", "2e", 0.2133, 0.25, 0.4312], ["Ca", "2e", 0.3042, 0.25, 0.9625], ["Ge", "2e", 0.7536, 0.25, 0.8271], ["O", "2e", 0.9375, 0.25, 0.6685], ["O", "2e", 0.9496, 0.25, 0.0695], ["O", "4f", 0.456, 0.5179, 0.2171]], "relaxed_in": "r²SCAN", "starting_structure": "a calculated one from the Alexandria database"}, "ground_state": {"method": "r²SCAN", "program": "dft", "energy_above_hull_meV_per_atom": 64, "band_gap_eV": 4.48, "magnetic_order": "none"}, "notes_on_the_results": {"notes": ["Spin–orbit coupling doesn't change the gap in r²SCAN on this structure, and so is taken not to change HSE06's."], "on_the_method": {"known_error": "In our tests on crystals other than halides to which it gave 4 to 6 eV, HSE06 missed 14 measured band gaps by 0.4 eV on average, nearly always too narrow, and 28 edges of absorption by as much, either way."}}, "run_times": {"this_property": ["HSE06 single point with band energies (14 atoms, 24 k-points, bands at 4 k-points): 14 s on 16 vCPUs (AMD EPYC).", "r²SCAN+SOC single point with band energies (14 atoms, 48 k-points, with a search for the band edges over many further k-points): 16 s on 16 vCPUs (AMD EPYC).", "Together these used 8.0 vCPU-minutes.", "Of these, the runs added for a study of the band edges with spin–orbit coupling (methods run: r²SCAN+SOC) used 4.3 vCPU-minutes.", "A calculation may also rest on runs that weren't added for it."]}}